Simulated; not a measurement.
{"formula": "Sr2MgPd4P3", "space_group": "P-4m2", "property": "relaxed structure and formation energy", "method": {"name": "r²SCAN", "program": "dft", "known_error": "On compounds other than oxides and halides in our tests, it missed measured formation enthalpies by 0.06 eV per atom and volumes by 1.6% on average. Its competing phases and elements may have used any of our builds. Put on one zero, their energies agreed within 0.13 meV per atom in nine of ten, but about one magnetic run in fifty ended in another state."}, "notes": ["A learned potential took the relaxation's first steps, and DFT finished it. No distortion of lower symmetry was looked for, except any that an order of spins or orbitals brings, so the crystal may be unstable against one.", "The hull is built from a list of measured and predicted phases of these elements, in the same method. Most of those were relaxed by a learned potential and then loosely by DFT, which in a few left the potential's cell as it was.", "In our tests the cohesive energies of 22 transition metals missed by 0.4 eV per atom on average, and a compound carries its elements' errors in proportion.", "The states at the Fermi level are averaged over about 0.1 eV.", "A label such as Pd1 counts that element's sites, in the structure's order.", "Our list of phases has no other structure of this formula, so none was compared."], "values": {"formation_energy_eV_per_atom": -0.855, "energy_above_hull_meV_per_atom": 109, "cohesive_energy_eV_per_atom": 4.04, "band_gap_eV": 0.0, "states_at_fermi_level_per_eV_per_atom": 0.48, "unenhanced_sommerfeld_coefficient_mJ_per_K2_per_mol_of_atoms": 1.12, "density_g_per_cm3": 6.43, "volume_Å3_per_atom": 18.55, "magnetic_order": "none", "dimensions_of_bonding": 3, "is_polar": false, "nearest_neighbours_Å": {"Pd–P": 2.4, "Mg–Pd": 2.57, "Sr–P": 3.2}, "neighbours": {"Sr": "6 P (4 at 3.20 and 2 at 3.44 Å), 8 Pd (4 at 3.24 and 4 at 3.26 Å) and 2 Mg at 3.44 Å [1 more P at 3.81 Å]", "Mg": "4 Pd at 2.57 Å and 4 P at 2.99 Å", "Pd1 and Pd2": "4 P at 2.49 Å and 4 Pd at 2.99 Å [PdP₄ tetrahedron, angles 106 to 116°]", "Pd3": "3 P (1 at 2.40 and 2 at 2.57 Å) and 2 Mg at 2.57 Å [PdP₃, flat, with angles of 110 and 125°]", "P1": "4 Pd at 2.57 Å, 4 Mg at 2.99 Å and 4 Sr at 3.44 Å [distorted PPd₄Mg₄Sr₄ cuboctahedron]", "P2": "5 Pd (1 at 2.40 and 4 at 2.49 Å) and 4 Sr at 3.20 Å"}, "lowest_mixture_of_other_formulas": [{"formula": "Sr2Pd4P3", "space_group": "I-4m2", "share_of_atoms": 0.72, "formation_energy_eV_per_atom": -0.967, "structure_is_by_analogy": true}, {"formula": "MgPd", "space_group": "Pm-3m", "share_of_atoms": 0.12, "formation_energy_eV_per_atom": -0.717, "structure_is_from": "the Materials Project"}, {"formula": "SrMg2P2", "space_group": "P-3m1", "share_of_atoms": 0.1, "formation_energy_eV_per_atom": -1.155, "structure_is_by_analogy": true}, {"formula": "SrPdP", "space_group": "P6_3/mmc", "share_of_atoms": 0.06, "formation_energy_eV_per_atom": -1.117, "structure_is_by_analogy": true}], "energy_above_that_mixture_meV_per_atom": 109}, "structure": {"cell": {"a": 4.226, "c": 10.388}, "sites": [["Sr", "2g", 0, 0.5, 0.261], ["Mg", "1a", 0, 0, 0], ["Pd", "1c", 0.5, 0.5, 0.5], ["Pd", "1d", 0, 0, 0.5], ["Pd", "2g", 0, 0.5, 0.8583], ["P", "1b", 0.5, 0.5, 0], ["P", "2g", 0, 0.5, 0.6277]], "relaxed_in": "r²SCAN", "before_relaxation": {"source": "a calculated one from the Alexandria database", "space_group": "P-4m2", "cell": {"a": 4.256, "c": 10.428}, "sites": [["Sr", "2g", 0, 0.5, 0.2608], ["Mg", "1a", 0, 0, 0], ["Pd", "1c", 0.5, 0.5, 0.5], ["Pd", "1d", 0, 0, 0.5], ["Pd", "2g", 0, 0.5, 0.8587], ["P", "1b", 0.5, 0.5, 0], ["P", "2g", 0, 0.5, 0.6275]]}}, "notes_on_the_results": {"notes": ["Through its 6 P, Sr shares faces with 2 Sr, edges with 2 Sr, 2 Mg and 9 Pd, and corners with 8 Sr (Sr–P–Sr 128 to 138°), 4 Mg and 10 Pd. Through its 4 P, Mg shares edges with 4 Sr, 4 Mg and 4 Pd, and corners with 8 Sr, 4 Mg (Mg–P–Mg 180°) and 8 Pd. Through their 4 P, Pd1 and Pd2 each share edges with 4 Sr and 4 Pd, and corners with 8 Sr and 8 Pd (Pd–P–Pd 116 to 122°). Through its 3 P, Pd3 shares edges with 5 Sr and 2 Mg, and corners with 2 Sr, 4 Mg and 10 Pd (Pd–P–Pd 109 to 122°).", "The formation energy is relative to fcc Sr (ferromagnetic in r²SCAN, unlike the real metal; the moments lower that metal by about 8 meV per Sr atom), hcp Mg, fcc Pd (ferromagnetic in r²SCAN, unlike the real metal; the moments lower that metal by about 10 meV per Pd atom) and black P (measured enthalpies usually start from red P or else from white P, which lies higher).", "No lower state came from starting with parallel or opposed spins."]}, "run_times": {"relaxation_and_ground_state": ["The learned potential PET-MAD, first guess at the structure, which DFT may not use (10 atoms): 9 s on 4 vCPUs (Intel Xeon).", "r²SCAN single point, 9 runs (10 atoms): from 12 s (196 k-points, light settings) to 34 s (196 k-points, spin-polarised, light settings) on 4 vCPUs (Intel Xeon), summing to 3.0 min.", "r²SCAN single point, 3 runs (20 atoms, spin-polarised, light settings): from 19 s (128 k-points) to 42 s (98 k-points) on 16 vCPUs, summing to 86 s.", "r²SCAN relaxation (10 atoms, 196 k-points, 5 steps): 32 s on 4 vCPUs (Intel Xeon).", "r²SCAN single point with band energies (10 atoms, 256 k-points, bands at 126 k-points): 15 s on 16 vCPUs (Intel Xeon).", "Together these used 42 vCPU-minutes."]}}